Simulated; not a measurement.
{"formula": "Cu2ZnSiTeS3", "space_group": "Cm", "property": "point defect", "of": {"defect": "interstitial H"}, "method": {"name": "r²SCAN supercell at one k-point, searched from several starting structures in PBEsol, corrected for its size, and set against HSE06's band edges", "program": "VASP 6.6.1, with our DFT code for the band edges and the permittivity, and pydefect 0.10.1 for the correction", "known_error": "Hydrogen's levels were 0.07 eV from measured ones on average in eight semiconductors; formation energies were 0.5 eV off for Schottky and Frenkel pairs, nearly all in halides, and a like calculation of neutral oxygen vacancies was 0.8 eV off."}, "notes": ["Charges from +1 to −1 were calculated, in a supercell of 48 atoms whose images lie 10.1 Å apart. There, at one mean-value k-point, away from Γ, VASP relaxed 14 defect structures with PBEsol, and then, with r²SCAN, the best at each charge that the defect held. A relaxation stops, often at its first step in the second functional, once it is predicted to gain under 4 meV more in the first or 8 meV in the second, and that gain is counted. One that runs out of steps may have up to 50 meV left. The size correction (after Kumagai and Oba) uses a static permittivity of 9.5 to 10.7 by axis.", "H₂ is taken as no richer than at 1000 K and 1 bar, and all else is at 0 K. Steam and hydrogen's other gaseous compounds are counted only as solids at 0 K, so in a crystal that hydrogen reduces easily the true formation energy is higher.", "Only its likeliest places were calculated, so a lower one may have been missed. Only the nearest neighbours are listed, so longer bonds may be left out.", "The remaining notes are on the crystal's structure and ground state.", "r²SCAN puts Cu's and Ag's filled d levels too high, so such a compound's gap is typically 0.6 to 1.1 eV too narrow, and can close."], "values": {"host_band_gap_eV": 1.85, "stable_charges": [1, -1], "transition_levels": [{"charges": "+1/-1", "above_valence_band_eV": 0.58, "below_conduction_band_eV": 1.26}], "formation_energy_with_fermi_level_at_valence_band_top_eV": {"+1": 1.18, "-1": 2.34}, "formation_energy_with_fermi_level_in_mid_gap_eV": 1.42, "growth_for_these_energies": {"favours_the_defect": "most", "chemical_potentials_from_elements_at_0_K_eV": {"H": -0.71}, "in_equilibrium_with": ["H₂ gas at 1000 K and 1 bar"]}}, "structure": {"cell": {"a": 7.723, "b": 7.565, "c": 6.612, "beta": 124.77}, "sites": [["Cu", "4b", 0, 0.2187, 0], ["Zn", "2a", 0.4912, 0, 0.46], ["Si", "2a", 0.9632, 0, 0.4617], ["Te", "2a", 0.3554, 0, 0.7403], ["S", "2a", 0.8618, 0, 0.7052], ["S", "4b", 0.3581, 0.2681, 0.2246]], "relaxed_in": "r²SCAN", "starting_structure": "a calculated one from the Open Quantum Materials Database"}, "ground_state": {"method": "r²SCAN", "program": "our DFT code", "energy_above_hull_meV_per_atom": 50, "magnetic_order": "none"}, "notes_on_the_results": {"notes": ["Aligned by the mean electrostatic potential, HSE06's valence-band top lies 0.56 eV below r²SCAN's, and its conduction-band bottom 0.11 eV above r²SCAN's, whose gap is 1.18 eV with the supercell's settings. These values leave out spin–orbit coupling, which hardly changes the ground state's gap. Unless it is said below, a deep level stays put while those edges move, so its depth changes by that edge's shift.", "The level (+1/−1) takes more than one electron at once (negative U), and there the charge 0 lies 0.47 eV higher by a hydrogen-like estimate.", "At a charge of +1, it has 1 S at 1.40 Å, and one Cu atom has moved 0.7 Å away from it. At a charge of −1, it has 1 Si at 1.50 Å."]}, "run_times": {"this_property": ["Our DFT code, r²SCAN single point (8 atoms, 60 k-points): 8 s on 4 vCPUs (AMD EPYC).", "Our DFT code, HSE06 single point with band energies (8 atoms, 100 k-points, bands at 3 k-points): 75 s on 16 vCPUs (AMD EPYC).", "Our DFT code, r²SCAN single point with band energies (8 atoms, 128 k-points, bands at 4 k-points): 14 s on 4 vCPUs (AMD EPYC).", "Our DFT code, r²SCAN DFPT Γ-point phonons, permittivity and Born charges with their ground state (8 atoms, 128 k-points, further k-points of its own for the field's response): 55 s on 16 vCPUs (AMD EPYC).", "pydefect, finite-size charge corrections, 14 runs: 2 to 3 s each on 4 vCPUs, summing to 30 s.", "Its runs, timed or not, include those on the perfect crystal, and any on an element, but not those behind its hull of competing phases."]}}